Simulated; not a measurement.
{"formula": "LiNbO3", "space_group": "R3c", "property": "orbital make-up of the electronic states", "method": {"name": "r²SCAN, with Löwdin's projections of the states", "program": "our DFT code", "known_error": "In our tests on 61 crystals, our DFT code and VASP agreed within 0.05 eV on a centre and 1 point on a share nine times in ten, but another choice of orbitals often changes a share by 10 to 60% of itself, and typically moves a centre by 0.1 eV, or by 0.3 for an early metal's d and 0.7 for a metal's p."}, "notes": ["Our DFT code projects the states on free atoms' orbitals, made orthogonal by Löwdin's method, and our own script averages over energy, so counts and shares are approximate.", "A shell's centre is the mean energy of the middle 80% of its filled states, over all its element's atoms, and its marks are the means around their 10% and 90% points. Its count includes its share of the bonds, so a formally empty shell has one too.", "What a shell has below the lowest energy that is counted, as in the 2s bands of N, O and F, is left out, so its count can be short.", "Energies are from the valence-band top, and states are counted down to −12 eV. A shell may have gaps between its marks, so its centre is a mean and needn't be a level. Weight in a distant band can pull a mark far out, and the centre too.", "The shares of the highest filled and the lowest empty state are means over any states that are degenerate with them. Those within 0.3 eV can differ, since a flatter band nearby can outweigh that state.", "The rest of the states lies in shells that aren't named, such as most elements' outer s, or in no orbital, as between the atoms. Most metals' empty p shells aren't projected on, so their neighbours' counts and shares take in part of that weight.", "The remaining notes are on the crystal's structure and ground state.", "In a wide-gap oxide of Ti, V, Nb, Ta, Mo or W, the gap in r²SCAN is typically 0 to 15% below the measured edge of absorption, by our tests."], "structure": {"cell": {"a": 5.138, "c": 13.885}, "sites": [["Li", "6a", 0, 0, 0], ["Nb", "6a", 0, 0, 0.218], ["O", "18b", 0.0448, 0.3436, 0.281]], "relaxed_in": "r²SCAN", "starting_structure": "a calculated one from the Materials Project"}, "values": {"filled_shells": {"Nb 4d": {"electrons_per_atom": 2.5, "centre_eV": -3.25, "lower_mark_eV": -4.5, "upper_mark_eV": -1.3}, "O 2p": {"electrons_per_atom": 4.9, "centre_eV": -1.82, "lower_mark_eV": -4.1, "upper_mark_eV": -0.3}}, "shares_within_0.3_eV_of_the_valence_band_top_percent": {"O 2p": 97, "Nb 4d": 1, "the rest": 2}, "shares_within_0.3_eV_of_the_conduction_band_bottom_percent": {"Nb 4d": 81, "O 2p": 15, "the rest": 4}, "shares_of_the_highest_filled_state_percent": {"O 2p": 99, "the rest": 1}, "shares_of_the_lowest_empty_state_percent": {"Nb 4d": 83, "O 2p": 12, "the rest": 5}}, "ground_state": {"method": "r²SCAN", "program": "our DFT code", "energy_above_hull_meV_per_atom": 0, "magnetic_order": "none"}, "notes_on_the_results": {"notes": ["The remaining notes are on the crystal's structure and ground state.", "The crystal's relaxation began in space group P1 with 70 atoms in the primitive cell, and ended within 0.03 Å of the higher symmetry of space group R3c."]}, "run_times": {"this_property": ["Our DFT code, r²SCAN single point with density of states (10 atoms, 6×6×6 k-mesh, 13×13×13 k-mesh for the density of states): 22 s on 16 vCPUs (Intel Xeon)."]}}